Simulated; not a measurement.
{"formula": "LiScAs2O7", "space_group": "C2", "property": "electric field gradients and quadrupole couplings", "method": {"name": "r²SCAN", "program": "dft", "known_error": "In our tests on 74 crystals, 83 quadrupole couplings of various elements lay typically 10% from the measured ones, and within 25% four times in five, though small ones can be far off."}, "notes": ["The gradients are for atoms at rest. Vzz is the tensor's principal value of largest size. A coupling is the size of eQVzz/h, for the isotope's tabulated quadrupole moment Q (Stone, IAEA, INDC(NDS)-0833, 2021). A site's number counts its element's sites in the structure's order.", "The remaining notes are on the crystal's structure and ground state.", "The gap in r²SCAN is typically 20 to 30% too narrow, by our tests."], "structure": {"cell": {"a": 6.794, "b": 8.557, "c": 4.857, "beta": 103.97}, "sites": [["Li", "2a", 0, 0, 0], ["Sc", "2a", 0, 0.3798, 0], ["As", "4c", 0.2161, 0.7141, 0.409], ["O", "2b", 0, 0.7861, 0.5], ["O", "4c", 0.1116, 0.1957, 0.2814], ["O", "4c", 0.1755, 0.5415, 0.2506], ["O", "4c", 0.2475, 0.857, 0.1872]], "relaxed_in": "r²SCAN", "starting_structure": "a calculated one from the Materials Project"}, "values": {"sites": {"Li": {"Vzz_1e21_V_per_m2": 0.177, "asymmetry": 0.68, "isotope": "7Li", "quadrupole_coupling_size_MHz": 0.171, "highest_NQR_line_MHz": 0.092}, "Sc": {"Vzz_1e21_V_per_m2": 1.73, "asymmetry": 0.46, "isotope": "45Sc", "quadrupole_coupling_size_MHz": 9.19, "highest_NQR_line_MHz": 1.93}, "As": {"Vzz_1e21_V_per_m2": 12.7, "asymmetry": 0.14, "Vzz_axis": "towards a neighbouring O", "isotope": "75As", "quadrupole_coupling_size_MHz": 95.3, "highest_NQR_line_MHz": 47.8}, "O1": {"Vzz_1e21_V_per_m2": 15.3, "asymmetry": 0.49, "isotope": "17O", "quadrupole_coupling_size_MHz": 9.47, "highest_NQR_line_MHz": 2.72}, "O2": {"Vzz_1e21_V_per_m2": 13.7, "asymmetry": 0.13, "isotope": "17O", "quadrupole_coupling_size_MHz": 8.5, "highest_NQR_line_MHz": 2.54}, "O3": {"Vzz_1e21_V_per_m2": 13.2, "asymmetry": 0.18, "isotope": "17O", "quadrupole_coupling_size_MHz": 8.17, "highest_NQR_line_MHz": 2.44}, "O4": {"Vzz_1e21_V_per_m2": 13.9, "asymmetry": 0.16, "isotope": "17O", "quadrupole_coupling_size_MHz": 8.59, "highest_NQR_line_MHz": 2.56}}}, "ground_state": {"method": "r²SCAN", "program": "dft", "energy_above_hull_meV_per_atom": 0, "magnetic_order": "none"}, "notes_on_the_results": {"notes": ["Among the atoms of As, Vzz lies along 2 different directions.", "By Löwdin's projections, As's p orbital along the axis of Vzz holds 0.65 electrons, and the two across it 0.66 each on average. These counts move charge from anions to cations, so they compare only between sites with like neighbours, and to about 0.03 electron. In our tests an imbalance of under 0.2 electron followed the gradient poorly."]}, "run_times": {"this_property": ["r²SCAN single point with electric field gradients (11 atoms, 288 k-points): 22 s on 4 vCPUs (AMD EPYC).", "r²SCAN single point (11 atoms, 288 k-points): 30 s on 4 vCPUs (AMD EPYC).", "Together these used 3.5 vCPU-minutes."]}}